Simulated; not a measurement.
{"formula": "Rb2Hg3Sn2S8", "space_group": "P2_1/c", "property": "Bader charges", "method": {"name": "r²SCAN+rVV10, with Bader's analysis of the density", "program": "our DFT code", "known_error": "In our tests on over 100 crystals, our DFT code's and VASP's mean charges of an element differed by 0.01 e in the median, and by about 0.3 e at most, in perchlorates, where our DFT code's match a calculation with all the electrons."}, "notes": ["Sites are numbered by element in the order of the structure's list, and are given only where an element's atoms differ by 0.05 e or more.", "A Bader charge is not an oxidation state: in a salt it's usually smaller, and in an alloy it also counts how the atoms share the space.", "Our own script averages the atoms' charges, and gives any maximum of the density on a bond between two like atoms of a non-metal or metalloid to those atoms.", "The values leave out spin–orbit coupling.", "The remaining notes are on the crystal's structure and ground state.", "The gap in r²SCAN+rVV10 is typically 20 to 30% too narrow, by our tests."], "structure": {"cell": {"a": 10.151, "b": 6.551, "c": 13.314, "beta": 96.74}, "sites": [["Rb", "4e", 0.2296, 0.154, 0.3109], ["Hg", "2a", 0, 0, 0], ["Hg", "4e", 0.5008, 0.7111, 0.3897], ["Sn", "4e", 0.2791, 0.6883, 0.081], ["S", "4e", 0.0729, 0.7024, 0.6415], ["S", "4e", 0.2664, 0.6818, 0.4105], ["S", "4e", 0.27, 0.1787, 0.5743], ["S", "4e", 0.4645, 0.6747, 0.6812]], "relaxed_in": "r²SCAN+rVV10", "starting_structure": "a calculated one from the Materials Project"}, "values": {"mean_charges_e": {"Rb": 0.84, "Hg": 0.56, "Sn": 1.59, "S": -0.82}, "charges_of_unlike_sites_e": {"S1": -0.77, "S2": -0.81, "S3": -0.81, "S4": -0.9}, "mean_basin_volumes_Å3": {"Rb": 28.0, "Hg": 25.8, "Sn": 18.3, "S": 32.4}}, "ground_state": {"method": "r²SCAN+rVV10", "program": "our DFT code", "energy_above_hull_meV_per_atom": 8, "magnetic_order": "none"}, "notes_on_the_results": {"notes": ["The basins leave out 2% of the cell, where the density is under 0.001 electrons per bohr³."]}, "run_times": {"this_property": ["Our DFT code, r²SCAN+rVV10 single point with Bader charges (30 atoms, 48 k-points): 24 s on 16 vCPUs (AMD EPYC)."]}}